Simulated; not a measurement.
{"formula": "LiAlB2O5", "space_group": "C2/c", "property": "band gap under pressure", "method": {"name": "r²SCAN, from cells of slightly less and more volume with the shape and atoms relaxed, at 0 K", "program": "dft", "known_error": "In our tests of r²SCAN on nine mostly stiff crystals without moments, the gap's dE/d ln V was on average 1.0 eV from the measured one and its dE/dP 7 meV per GPa, though a soft crystal's error per GPa can be many times that."}, "notes": ["The remaining notes are on the crystal's structure and ground state.", "The gap in r²SCAN is typically 20 to 30% too narrow, by our tests."], "values": {"gap_slope_with_pressure_meV_per_GPa": 38.2, "gap_slope_with_log_volume_eV": -2.27, "least_direct_gap_slope_with_log_volume_eV": -2.53, "hydrostatic_bulk_modulus_GPa": 59.3}, "structure": {"cell": {"a": 9.903, "b": 10.067, "c": 9.334, "beta": 120.03}, "sites": [["Li", "4e", 0, 0.1201, 0.25], ["Li", "4e", 0, 0.6634, 0.25], ["Al", "8f", 0.1956, 0.3472, 0.1515], ["B", "8f", 0.0671, 0.1695, 0.5274], ["B", "8f", 0.2316, 0.4923, 0.9056], ["O", "8f", 0.0576, 0.2219, 0.1085], ["O", "8f", 0.1194, 0.2051, 0.686], ["O", "8f", 0.1409, 0.0707, 0.4827], ["O", "8f", 0.1569, 0.4832, 0.242], ["O", "8f", 0.1863, 0.3905, 0.9669]], "relaxed_in": "r²SCAN", "starting_structure": "a calculated one from the Materials Project"}, "ground_state": {"method": "r²SCAN", "program": "dft", "energy_above_hull_meV_per_atom": 18, "band_gap_eV": 6.04, "magnetic_order": "none"}, "notes_on_the_results": {"notes": ["With 2% less and more volume (steps of 0.02 in ln V), and the shape and atoms relaxed, the pressure changes by +1.24 and −1.14 GPa, which is a bulk modulus of 59.3 GPa. Each 1% of volume changes a by 0.48%, b by 0.30% and c by 0.39%, and the angles too.", "The r²SCAN gap changes by +45 meV when squeezed and by −45 meV when stretched, so dE/d ln V is −2.27 eV and dE/dP is 38.2 meV per GPa.", "The least direct gap changes by +50 meV when squeezed and by −52 meV when stretched, so its dE/d ln V is −2.53 eV and its dE/dP is 42.7 meV per GPa."]}, "run_times": {"this_property": ["r²SCAN relaxation in a fixed cell, 9 runs (36 atoms, 100 k-points): from 13 s (2 steps) to 42 s (6 steps) on 16 vCPUs (AMD EPYC), summing to 4.4 min.", "r²SCAN single point with band energies, 3 runs (36 atoms, 32 k-points): from 9 s (bands at 52 k-points) to 14 s (bands at 53 k-points) on 16 vCPUs (AMD EPYC), summing to 35 s.", "Together these used 80 vCPU-minutes."]}}